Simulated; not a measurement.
{"formula": "Rb4OTe", "space_group": "Cmcm", "property": "Bader charges", "method": {"name": "r²SCAN+rVV10, with Bader's analysis of the density", "program": "our DFT code", "known_error": "In our tests on over 100 crystals, our DFT code's and VASP's mean charges of an element differed by 0.01 e in the median, and by about 0.3 e at most, in perchlorates, where our DFT code's match a calculation with all the electrons."}, "notes": ["Sites are numbered by element in the order of the structure's list, and are given only where an element's atoms differ by 0.05 e or more.", "A Bader charge is not an oxidation state: in a salt it's usually smaller, and in an alloy it also counts how the atoms share the space.", "Our own script averages the atoms' charges, and gives any maximum of the density on a bond between two like atoms of a non-metal or metalloid to those atoms.", "The values leave out spin–orbit coupling.", "The remaining notes are on the crystal's structure and ground state.", "The gap in r²SCAN+rVV10 is typically 20 to 30% too narrow, by our tests."], "values": {"mean_charges_e": {"Rb": 0.75, "O": -1.49, "Te": -1.49}, "charges_of_unlike_sites_e": {"Rb1": 0.77, "Rb2": 0.76, "Rb3": 0.72}, "mean_basin_volumes_Å3": {"Rb": 30.4, "O": 21.4, "Te": 65.7}}, "structure": {"cell": {"a": 5.694, "b": 18.806, "c": 7.825}, "sites": [["Rb", "4a", 0, 0, 0], ["Rb", "4c", 0, 0.4202, 0.25], ["Rb", "8f", 0, 0.1915, 0.501], ["O", "4c", 0, 0.8952, 0.25], ["Te", "4c", 0, 0.6225, 0.25]], "relaxed_in": "r²SCAN+rVV10", "starting_structure": "a calculated one from the Alexandria database"}, "ground_state": {"method": "r²SCAN+rVV10", "program": "our DFT code", "energy_above_hull_meV_per_atom": 19, "magnetic_order": "none"}, "run_times": {"this_property": ["Our DFT code, r²SCAN+rVV10 single point with Bader charges (12 atoms, 120 k-points): 53 s on 4 vCPUs (Intel Xeon)."]}}